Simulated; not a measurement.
{"formula": "Mg2PtO4", "space_group": "Imma", "property": "Bader charges", "method": {"name": "r²SCAN, with Bader's analysis of the density", "program": "our DFT code", "known_error": "In our tests on over 100 crystals, our DFT code's and VASP's mean charges of an element differed by 0.01 e in the median, and by about 0.3 e at most, in perchlorates, where our DFT code's match a calculation with all the electrons."}, "notes": ["Sites are numbered by element in the order of the structure's list, and are given only where an element's atoms differ by 0.05 e or more.", "A Bader charge is not an oxidation state: in a salt it's usually smaller, and in an alloy it also counts how the atoms share the space.", "Our own script averages the atoms' charges, and gives any maximum of the density on a bond between two like atoms of a non-metal or metalloid to those atoms.", "The values leave out spin–orbit coupling.", "The remaining notes are on the crystal's structure and ground state.", "In our tests on compounds of Rh, Ir, Pd, Pt or Au with oxygen or a halogen, the gap in r²SCAN was typically 30 to 50% narrower than HSE06's, which may itself be too wide."], "caution": "The crystal's structure or ground state is in some doubt; see the notes after the results.", "structure": {"cell": {"a": 5.935, "b": 6.128, "c": 8.518}, "sites": [["Mg", "4c", 0.25, 0.25, 0.25], ["Mg", "4e", 0, 0.25, 0.6426], ["Pt", "4a", 0, 0, 0], ["O", "8h", 0, 0.0203, 0.238], ["O", "8i", 0.2254, 0.25, 0.0021]], "relaxed_in": "r²SCAN", "starting_structure": "a calculated one from the Materials Project"}, "values": {"mean_charges_e": {"Mg": 1.75, "Pt": 1.56, "O": -1.27}, "charges_of_unlike_sites_e": {"O1": -1.39, "O2": -1.15}, "mean_basin_volumes_Å3": {"Mg": 4.9, "Pt": 12.6, "O": 13.8}}, "ground_state": {"method": "r²SCAN", "program": "our DFT code", "energy_above_hull_meV_per_atom": 11, "magnetic_order": "none"}, "notes_on_the_results": {"notes": ["The remaining notes are on the crystal's structure and ground state.", "The crystal lies 11 meV per atom above another structure of this formula, one built by analogy with a form of Mg₂TiO₄, in space group C2."]}, "run_times": {"this_property": ["Our DFT code, r²SCAN single point with Bader charges (14 atoms, 288 k-points): 17 s on 4 vCPUs (AMD EPYC)."]}}